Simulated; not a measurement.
{"material": "amorphous As₂₆Se₄₆Te₂₈", "nominal_atomic_percent": {"As": 26.0, "Se": 46.0, "Te": 28.0}, "how_its_cells_were_made": "A learned potential (a NEP) cooled 6 melts of about 100 atoms (starting temperature 1200 K) at 0.7 K/ps, under 0.3 GPa, and another, PET-MAD, annealed them. VASP, in r²SCAN+rVV10 without spin, then relaxed each glass's atoms and volume at 0 K. The melts were cooled under a load, which was chosen to bring six trial glasses near their measured densities. So fast a quench leaves more disorder than a real glass has, and the composition may really crystallise or unmix.", "cell": "Number 6 of 6. One cell's values scatter about the glass's.", "atoms_in_the_cell": {"As": 26, "Se": 46, "Te": 28}, "structure": {"method": "A learned potential's quench, last relaxed in r²SCAN+rVV10 by our DFT code.", "cubic_cell_side_angstrom": 14.623, "positions_angstrom": {"As": [[12.7, 8.0, 5.81], [12.57, 3.53, 9.11], [9.86, 14.51, 3.0], [6.73, 4.1, 2.85], [8.05, 1.6, 5.27], [6.81, 4.63, 11.0], [2.36, 11.85, 7.07], [11.95, 6.77, 1.39], [6.48, 5.57, 6.36], [0.99, 5.73, 10.54], [4.69, 13.11, 4.34], [14.45, 12.92, 13.54], [6.69, 8.35, 6.07], [9.21, 4.18, 13.38], [9.77, 7.76, 13.15], [0.91, 9.76, 9.34], [3.36, 7.29, 12.36], [7.79, 1.28, 0.31], [2.13, 13.19, 1.61], [5.82, 8.03, 2.61], [2.35, 6.42, 1.98], [13.13, 4.23, 5.87], [2.17, 10.23, 13.54], [13.32, 3.45, 2.54], [10.45, 12.02, 10.66], [7.42, 7.81, 9.2]], "Se": [[3.4, 6.21, 10.21], [2.39, 2.87, 1.47], [8.65, 2.93, 1.91], [11.48, 4.98, 7.46], [9.23, 4.5, 10.98], [13.01, 9.56, 3.97], [9.98, 8.48, 10.87], [8.11, 4.8, 4.71], [7.6, 1.67, 7.55], [5.29, 14.22, 10.07], [6.77, 4.2, 13.4], [12.08, 12.85, 13.69], [9.56, 6.56, 1.75], [1.51, 12.22, 9.3], [3.66, 1.04, 13.1], [4.68, 11.35, 7.67], [0.17, 11.86, 1.09], [3.08, 4.83, 0.31], [14.5, 1.59, 10.7], [6.43, 10.29, 2.03], [2.83, 11.82, 3.52], [0.24, 6.99, 8.66], [8.3, 13.89, 4.81], [0.48, 7.68, 1.07], [6.52, 7.04, 11.31], [0.21, 10.9, 12.26], [0.92, 7.27, 12.46], [3.73, 8.3, 1.39], [13.12, 10.19, 8.99], [8.14, 5.69, 8.13], [5.31, 8.13, 8.04], [3.69, 9.64, 11.76], [12.11, 7.73, 13.77], [13.98, 6.26, 4.79], [11.53, 3.59, 4.17], [8.76, 13.77, 1.02], [12.42, 4.84, 11.14], [10.3, 7.53, 5.48], [12.28, 4.49, 0.61], [9.87, 12.76, 8.46], [11.27, 12.59, 3.12], [9.62, 1.76, 13.44], [1.83, 9.45, 7.15], [4.76, 8.62, 4.69], [9.34, 9.96, 14.13], [3.26, 1.9, 9.47]], "Te": [[1.06, 2.99, 8.75], [6.01, 13.57, 7.69], [12.95, 1.08, 1.5], [9.31, 8.54, 3.35], [7.4, 0.39, 11.28], [12.44, 7.82, 9.82], [7.73, 10.78, 5.71], [10.06, 10.52, 7.16], [5.11, 0.12, 2.34], [5.43, 2.16, 4.33], [13.19, 14.09, 4.01], [3.56, 0.21, 6.19], [1.36, 1.31, 14.29], [2.0, 3.89, 4.38], [10.64, 1.7, 9.19], [8.3, 12.55, 12.13], [13.67, 13.9, 8.19], [11.86, 14.13, 11.41], [5.23, 3.42, 7.29], [3.59, 12.39, 14.14], [6.8, 9.93, 14.17], [14.03, 3.22, 12.61], [1.34, 1.19, 4.64], [0.76, 9.14, 3.21], [13.71, 12.04, 6.23], [11.91, 1.01, 6.82], [2.82, 4.94, 6.8], [3.77, 3.14, 11.67]]}}, "density": {"method": "The volume that VASP's r²SCAN+rVV10 gave after the learned potential's quench.", "known_error": "It was about 4% under the measured density in 32 chalcogenide glasses and films.", "g_per_cm3": 4.86}, "thermal_conductivity": {"method": "Calculated by the harmonic theory of Allen and Feldman, in r²SCAN+rVV10 without spin, by our plane-wave PAW DFT code. That relaxed the cell's atoms again at its volume, to 0.003 eV/Å, and found its force constants by perturbation theory, at 300 eV and Γ. They were interpolated to 4×4×4 wavevectors. The long-ranged forces of the Born charges are left out in this cell, where the filled and empty levels at that k-point, which may be a defect's, lie within 0.5 eV, and the levels there are smeared by 0.05 eV. A mode's diffusivity sums its couplings to the others by the heat flux, and we gave that sum's delta function a Gaussian's standard deviation of 0.33 meV, which is four spacings of the lower half of the modes. The modes have Bose–Einstein statistics, and the structure is frozen at every temperature. Anharmonicity, the long free paths of sound waves, any electrons' heat and a film's interfaces are left out.", "known_error": "It usually reads low, and it failed its check on changes. For about 35 chalcogenide glasses and films at room temperature, it gave a median of about 0.75 of the measured value, and 0.6 to 1.15 for eight in ten. Most bulk selenides read about 0.7, as did Ge₂Sb₂Te₅, the best-measured film, while one laboratory's films and two Te-rich glasses mostly read high. It followed the changes among bulk Ge–Ga–Se glasses, but among like tellurides it did worse than assuming none. Other temperatures are unchecked, and many such glasses soften or crystallise below 600 K.", "at_300_k_w_per_m_k": 0.15, "along_x_y_and_z_at_300_k_w_per_m_k": [0.143, 0.138, 0.168], "by_temperature_w_per_m_k": {"100 K": 0.139, "150 K": 0.145, "200 K": 0.148, "250 K": 0.149, "300 K": 0.15, "400 K": 0.15, "500 K": 0.151, "600 K": 0.151}}, "run_times": ["r²SCAN+rVV10 relaxation, perturbation theory and Allen–Feldman sums in our DFT code (100 atoms): 1,219 s on 16 vCPUs (AMD EPYC)."]}